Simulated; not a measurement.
{"formula": "KZn2Br5", "space_group": "P2_1/m", "property": "relaxed structure and formation energy", "method": {"name": "r²SCAN+rVV10", "program": "dft"}, "notes": ["The hull is built from a list of measured and predicted phases of these elements, in the same method. Most of those were relaxed by a learned potential and then loosely by DFT, which in a few left the potential's cell as it was.", "A label such as Br1 counts that element's sites, in the structure's order.", "The formation energy is relative to bcc K, hcp Zn and solid Br₂.", "Our list of phases has no other structure of this formula, so none was compared.", "The gap of a halide in r²SCAN+rVV10 is typically 25 to 35% too narrow, by our tests."], "caution": "Some of these results are doubtful; see the notes after them.", "structure": {"cell": {"a": 6.827, "b": 11.485, "c": 7.824, "beta": 127.28}, "sites": [["K", "2e", 0.3201, 0.25, 0.2828], ["Zn", "4f", 0.4746, 0.5872, 0.1513], ["Br", "2e", 0.2372, 0.25, 0.6928], ["Br", "4f", 0.221, 0.5828, 0.2552], ["Br", "4f", 0.2803, 0.5899, 0.765]], "relaxed_in": "r²SCAN+rVV10", "before_relaxation": {"source": "a calculated one from the Alexandria database", "space_group": "P2_1/m", "cell": {"a": 7.807, "b": 11.247, "c": 7.948, "beta": 118.95}, "sites": [["K", "2e", 0.1153, 0.25, 0.0317], ["Zn", "4f", 0.4625, 0.5763, 0.1562], ["Br", "2e", 0.3181, 0.25, 0.7033], ["Br", "4f", 0.2259, 0.5415, 0.2536], ["Br", "4f", 0.3109, 0.5886, 0.7979]]}}, "values": {"formation_energy_eV_per_atom": -1.232, "energy_above_hull_meV_per_atom": 36, "cohesive_energy_eV_per_atom": 2.69, "band_gap_eV": 3.65, "gap_is_direct": false, "least_direct_gap_eV": 3.72, "density_g_per_cm3": 3.87, "volume_Å3_per_atom": 30.5, "magnetic_order": "none", "dimensions_of_bonding": 3, "is_polar": false, "nearest_neighbours_Å": {"Zn–Br": 2.32, "K–Br": 3.49}, "neighbours": {"K": "9 Br at 3.49 to 4.03 Å [3 more Br at 4.30 Å]", "Zn": "4 Br (1 at 2.32, 1 at 2.44 and 2 at 2.46 Å) [ZnBr₄ tetrahedron, angles 96 to 118°]", "Br1": "2 Zn at 2.44 Å (100° apart) and 1 K at 3.58 Å", "Br2": "1 Zn at 2.32 Å and 3 K (1 at 3.58, 1 at 3.86 and 1 at 4.03 Å)", "Br3": "2 Zn at 2.46 Å (84° apart) and 1 K at 3.49 Å"}, "shortest_distances_of_other_pairs_Å": {"Zn–Zn": 3.28}, "lowest_mixture_of_other_formulas": [{"formula": "ZnBr2", "space_group": "I4_1/acd", "share_of_atoms": 0.562, "formation_energy_eV_per_atom": -1.011, "structure_is_from": "the Materials Project"}, {"formula": "K2ZnBr4", "space_group": "P2_1", "share_of_atoms": 0.438, "formation_energy_eV_per_atom": -1.598, "structure_is_from": "the Materials Project"}], "energy_above_that_mixture_meV_per_atom": 36}, "notes_on_the_results": {"notes": ["DFT reaches this structure both by itself and after a learned potential has taken the relaxation's first steps. No distortion of lower symmetry was looked for, except any that an order of spins or orbitals brings, so the crystal may be unstable against one.", "The crystal's relaxation moved far from the starting structure.", "Through its 4 Br, Zn shares an edge with 1 Zn, and a corner with 1 Zn (Zn–Br–Zn 100°). That count leaves out K.", "The crystal's strongest bonds, judged by their lengths, formed layers before its relaxation, and now form a three-dimensional network. A bond that joins them, K–Br, has shortened from 4.78 to 3.58 Å.", "No moments survive from a start with parallel spins.", "The band gap is indirect, from a point near k = (0.33, 0, −0.04) to Γ. The least direct gap lies at Γ. Here k is in the reciprocal axes of the conventional cell."], "on_the_method": {"known_error": "On compounds with a large volume per atom in our tests, it missed measured formation enthalpies by 0.06 eV per atom and volumes by 1.7% on average. Its competing phases and elements may have used any of our builds. Put on one zero, their energies agreed within 0.13 meV per atom in nine of ten, but about one magnetic run in fifty ended in another state."}}, "run_times": {"relaxation_and_ground_state": ["The learned potential PET-MAD, first guess at the structure, which DFT may not use (16 atoms): 22 s on 4 vCPUs (AMD EPYC).", "r²SCAN+rVV10 single point (16 atoms, 18 k-points, spin-polarised): 25 s on 4 vCPUs (Intel Xeon).", "r²SCAN+rVV10 single point (16 atoms, 18 k-points, spin-polarised): 16 s on 16 vCPUs (Intel Xeon).", "r²SCAN+rVV10 relaxation, 4 runs (16 atoms): from 6 s (12 k-points, 2 steps) to 23 s (18 k-points, 10 steps) on 16 vCPUs (Intel Xeon), summing to 59 s.", "r²SCAN+rVV10 single point with band energies, 2 runs (16 atoms, 18 k-points): 5 s (bands at 15 k-points) and 13 s (bands at 81 k-points) on 16 vCPUs.", "Together these used 28 vCPU-minutes."]}}